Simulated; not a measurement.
{"formula": "Hf2MnIr", "space_group": "P4/mmm", "property": "relaxed structure and formation energy", "method": {"name": "r²SCAN", "program": "our DFT code", "known_error": "On alloys and other crystals with few anions or none in our tests, it missed measured formation enthalpies by 0.05 eV per atom and volumes by 1.5% on average. Its competing phases and elements may have used any of our builds. Put on one zero, their energies agreed within 0.13 meV per atom in nine of ten, but about one magnetic run in fifty ended in another state."}, "notes": ["A learned potential took the relaxation's first steps, and DFT finished it. No distortion of lower symmetry was looked for, except any that an order of spins or orbitals brings, so the crystal may be unstable against one.", "The values with spin–orbit coupling rest on a further run, with no atom moved. All the others leave it out. In our tests on six compounds, our DFT code and VASP differed by 0.01 eV per atom on average in the coupling's effect on the formation energy.", "In our tests the cohesive energies of 22 transition metals missed by 0.4 eV per atom on average, and a compound carries its elements' errors in proportion.", "The states at the Fermi level are averaged over about 0.1 eV.", "The formation energy is relative to hcp Hf, antiferromagnetic δ-Mn (lower in r²SCAN than its usual form) and fcc Ir."], "structure": {"cell": {"a": 4.506, "c": 3.251}, "sites": [["Hf", "2e", 0, 0.5, 0.5], ["Mn", "1a", 0, 0, 0], ["Ir", "1c", 0.5, 0.5, 0]], "relaxed_in": "r²SCAN", "before_relaxation": {"source": "a calculated one from the Open Quantum Materials Database", "space_group": "P4/mmm", "cell": {"a": 4.514, "c": 3.261}, "sites": [["Hf", "2e", 0, 0.5, 0.5], ["Mn", "1a", 0, 0, 0], ["Ir", "1c", 0.5, 0.5, 0]]}}, "values": {"formation_energy_eV_per_atom": -0.585, "energy_above_hull_meV_per_atom": 66, "cohesive_energy_eV_per_atom": 6.35, "band_gap_eV": 0.0, "states_at_fermi_level_per_eV_per_atom": 0.28, "unenhanced_sommerfeld_coefficient_mJ_per_K2_per_mol_of_atoms": 0.66, "density_g_per_cm3": 15.2, "volume_Å3_per_atom": 16.5, "magnetic_order": "none", "list_of_orders": [{"order": "no moments", "energy_meV_per_magnetic_atom": 0}, {"order": "spins opposed in all of the Mn–Mn pairs at 4.51 Å (2.2 μB on Mn)", "energy_meV_per_magnetic_atom": 198}, {"order": "parallel spins (2.3 μB on Mn)", "energy_meV_per_magnetic_atom": 235}], "formation_energy_with_spin_orbit_eV_per_atom": -0.597, "band_gap_with_spin_orbit_eV": 0.0, "states_at_fermi_level_with_spin_orbit_per_eV_per_atom": 0.29, "dimensions_of_bonding": 3, "is_polar": false, "nearest_neighbours_Å": {"Hf–Ir": 2.78, "Hf–Mn": 2.78}, "neighbours": {"Hf": "4 Mn at 2.78 Å, 4 Ir at 2.78 Å and 6 Hf (4 at 3.19 and 2 at 3.25 Å)", "Mn": "8 Hf at 2.78 Å, 4 Ir at 3.19 Å and 2 Mn at 3.25 Å", "Ir": "8 Hf at 2.78 Å, 4 Mn at 3.19 Å and 2 Ir at 3.25 Å"}, "lowest_mixture_of_other_formulas": [{"formula": "Hf2Ir", "space_group": "Pnma", "share_of_atoms": 0.5, "formation_energy_eV_per_atom": -0.812, "structure_is_from": "OQMD"}, {"formula": "Hf2Mn3Ir", "space_group": "R-3m", "share_of_atoms": 0.5, "formation_energy_eV_per_atom": -0.49, "structure_is_from": "Alexandria"}], "energy_above_that_mixture_meV_per_atom": 66}, "notes_on_the_results": {"notes": ["The hull is built from a list of measured and predicted phases of these elements, in the same method. Most of those were relaxed by a learned potential and then loosely by DFT, which in a few left the potential's cell as it was. Where a further search of such a phase's structure and magnetic order ended lower and lowers the hull, that result counts.", "Another structure of this formula, one from the Materials Project in space group Fm-3m, lies 27 meV per atom below the crystal. That structure has a formation energy of −0.611 eV per atom and 16.5 Å³ per atom, and is listed with 4 atoms in its primitive cell. On its own mesh of k-points, that structure's gap is zero in r²SCAN.", "This is the lowest state found from 14 collinear starts. The list's distances and energies, per Mn, are from rougher runs with fewer k-points, on the structure relaxed from parallel spins. With the two compared states relaxed and with the full k-points, this state lies 146 meV per Mn below parallel spins. Of the final runs with clear moments, the lowest is antiferromagnetic, with moments of up to 2.7 μB, and lies 136 meV per Mn above the ground state.", "Its electrons could fill whole bands, but these overlap the next by at least 1.39 eV."]}, "run_times": {"relaxation_and_ground_state": ["The learned potential PET-OMat, first guess at the structure, which DFT may not use (4 atoms): 8 s on 4 vCPUs (AMD EPYC).", "Our DFT code, r²SCAN single point, 18 runs: from 7 s (4 atoms, 448 k-points, light settings) to 98 s (16 atoms, 128 k-points, spin-polarised, light settings) on 4 vCPUs (Intel Xeon), summing to 8.7 min.", "Our DFT code, r²SCAN single point (16 atoms, 128 k-points, spin-polarised, light settings): 25 s on 16 vCPUs (Intel Xeon).", "Our DFT code, r²SCAN relaxation, 4 runs (4 atoms, spin-polarised): from 20 s (512 k-points, 4 steps) to 36 s (512 k-points, 7 steps) on 4 vCPUs (Intel Xeon), summing to 1.9 min.", "Our DFT code, r²SCAN relaxation, 7 runs: from 19 s (4 atoms, 3,146 k-points, 4 steps) to 36 s (8 atoms, 648 k-points, spin-polarised, 4 steps) on 16 vCPUs, summing to 3.1 min.", "Our DFT code, r²SCAN single point with band energies (4 atoms, 648 k-points, bands at 312 k-points): 24 s on 4 vCPUs (Intel Xeon).", "Our DFT code, r²SCAN single point with density of states (4 atoms, 2,662 k-points): 25 s on 4 vCPUs (Intel Xeon).", "Our DFT code, r²SCAN+SOC single point with density of states (4 atoms, 2,662 k-points): 43 s on 16 vCPUs (Intel Xeon).", "Together these used 1.9 vCPU-hours."]}}